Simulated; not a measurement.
{"step": "AlCl3F* → AlCl3* + F*", "face": "Al₃Ta(110)", "about": "Part of a network of reactions for the thermal atomic layer deposition of Al3Ta on itself. The slab was cut from the crystal at rev-vdW-DF2's lattice (a = 3.846, c = 8.550 Å), and is 8.1 Å thick, with its lowest 57% of atoms held and Al outermost. In rev-vdW-DF2 it had the lowest surface energy of 23 endings of 9 low-index faces that aren't polar, each in its smallest cell, at chemical potentials midway between those of the film's equilibria with its two neighbouring solids. In rev-vdW-DF2's tests of this slab with Cl, CO and an adatom, a finer k-mesh than the energies' moved an energy of adsorption by up to 0.01 eV (0.7%), a wider cell (where the site was the same) by 0.01 eV (0.6%), and more held layers by 0.04 eV (2.3%), where the percentages are of those energies' mean size.", "method": "Plane-wave PAW DFT in our DFT code. rev-vdW-DF2 made the structures and vibrations, from starts that learned potentials proposed, and r²SCAN+rVV10, optB88-vdW and RPBE are single points on those structures. optB88-vdW is close kin to rev-vdW-DF2, so their agreement shows little, and RPBE has no dispersion, so it binds large fragments too weakly. A star marks what is adsorbed. Each fragment is alone in its cell on a clean face, where a film that grows is crowded and rough. Energies are electronic, with no zero-point energy unless they say so. The slab is Al66Ta18, with its lowest 48 atoms held, in a cell of 1.40 nm² by 25 Å, with a dipole correction. Its k-mesh is 2×2 shifted for structures and 3×3 for energies, which are extrapolated from a Gaussian smearing of 0.2 eV. Each energy had a search for lower electronic states. rev-vdW-DF2's also tested for a magnet, and the other methods have spin only where it found one. Wavenumbers are with the slab held still, so by the reduced mass the stretch of a bond to one of its atoms is too low, by up to about half where that atom is much the lighter. Reactants and products are each at their lowest found, and apart, from runs that aren't among those timed here. For a metal complex that any cycle doses, a whole silane, H2, O2, O3 and N2O, that is only among the forms in which it lands from the gas. Atoms count as bonded within 1.22 times the sum of their covalent radii plus 0.1 Å, and hollows of different stacking aren't told apart.", "search": "The learned potential PET-MAD began 18 scans and 40 guesses with the bonds half made, and refined the lowest, which it also tried at 24 other places. Another learned potential climbed from 32 copies of the lowest tops. DFT tried 2 of the lowest paths, and a lower one may exist. Moves between sites and conformers are taken to be faster than the step. One calculator jumped between all these structures, which is the likely cause of any warning on its trajectory's energy.", "known_errors": ["Against 15 barriers of small molecules on Ru, Rh, Ir and NiAl, derived from measurements (three are those of functionals that match molecular beams, one of them RPBE), the mean absolute error was 0.41 eV (46% of the mean size) in rev-vdW-DF2, 0.50 (55%) in r²SCAN+rVV10, 0.35 (39%) in optB88-vdW and 0.16 (18%) in RPBE. On average rev-vdW-DF2 put the 7 from the gas 0.56 eV (77%) too low, the 5 splittings on the surface 0.29 eV (31%) too low and the 3 recombinations 0.28 eV (22%) too high. In rev-vdW-DF2, 29 differences between them of over 0.2 eV (0.87 on average) were 58% off, and 86% had the right sign. So rev-vdW-DF2 missed our pass mark (0.2 eV and 25%, with differences under 50% off and 85% right in sign). RPBE met it. Trends between faces are barely tested. No measured case had a halogen, a precursor or a large ligand, or was on Mo or a silicide.", "In all 26 whole reactions that were checked against tabulated enthalpies (of metal halides, carbonyls and RuO₄), all four methods put the way from the gaseous precursor to the film too far uphill, by a mean 1.6 to 1.9 eV a molecule (47% to 57% of the mean size). Their spread doesn't show this error, and how it's shared among the steps is unknown.", "A random 162 steps were searched again on PET-MAD alone, about three times as hard and from another seed. In rev-vdW-DF2 its top was over 0.1 eV lower (about 14% of a typical barrier) in 24, and that much higher in 11. Only 10 of the lower ones were converged saddles that lead to the products, and those were at most 0.5 eV lower.", "As a test of the program alone, VASP made r²SCAN+rVV10 single points on the same structures for 1099 steps of smaller fragments without spin. Its barriers differed from our DFT code's by a mean 0.004 eV (0.6% of their mean size), and by at most 0.03."], "outcome": "The top is a saddle that was converged on DFT's forces, with a negative curvature along its mode. DFT relaxations from its two sides gave the structures before and after it. Those could stop at 0.05 eV/Å, so either may be a shelf and no true minimum.", "top_above_the_reactants_eV": {"rev-vdW-DF2": 0.34, "r²SCAN+rVV10": 0.4, "optB88-vdW": 0.34, "RPBE": 0.26, "range": "0.14 eV, 42% of their mean size (0.06 eV without RPBE)"}, "reaction_energy_eV": {"rev-vdW-DF2": 0.15, "r²SCAN+rVV10": 0.19, "optB88-vdW": 0.14, "RPBE": 0.01, "range": "0.18 eV, 147% of their mean size (0.05 eV without RPBE)", "signs": "too near zero to tell"}, "rates": {"about": "By transition-state theory, at kT/h over the highest in free energy of the top and the two sides, with no tunnelling, diffusion or count of equivalent paths. Where two fragments meet, a constant is per site, and is to be multiplied by both coverages. The adsorbate's atoms vibrate harmonically on a rigid slab, with imaginary modes and those under 50 cm⁻¹ raised to that, which understates the entropy of what is loosely bound.", "°C": [200, 300, 400], "forward": {"rev-vdW-DF2_zero_point_change_to_the_top_eV": -0.02, "rev-vdW-DF2_prefactor_over_the_top_at_300_°C_per_s": "8.0e+12", "log10_rate_constant_per_s": {"rev-vdW-DF2": [9.4, 10.1, 10.5], "r²SCAN+rVV10": [8.8, 9.5, 10.0], "optB88-vdW": [9.4, 10.0, 10.5], "RPBE": [10.3, 10.8, 11.1], "range": [1.5, 1.3, 1.1], "range_without_RPBE": [0.6, 0.6, 0.5]}}, "backward": {"rev-vdW-DF2_zero_point_change_to_the_top_eV": 0.0, "rev-vdW-DF2_prefactor_over_the_top_at_300_°C_per_s": "2.1e+12", "log10_rate_constant_per_s": {"rev-vdW-DF2": [10.3, 10.7, 10.9], "r²SCAN+rVV10": [10.1, 10.5, 10.8], "optB88-vdW": [10.2, 10.6, 10.8], "RPBE": [9.7, 10.2, 10.5], "range": [0.6, 0.5, 0.4], "range_without_RPBE": [0.2, 0.2, 0.1]}}}, "in_rev-vdW-DF2": {"apart": {"AlCl3F*": "Al to 4 Al and 1 Ta; Cl to 1 Al (×3); F to 1 Al", "AlCl3*": "Al to 4 Al and 1 Ta; Cl to 1 Al (×2)", "F*": "F to 2 Al"}, "along_the_path": {"before": {"eV_against_the_top_on_the_structures_mesh": -0.33, "parting_Al1–F5_Å": 1.91, "bonded": "Al to 4 Al and 1 Ta; Cl to 1 Al (×3); F to 1 Al"}, "top": {"eV_against_the_top_on_the_structures_mesh": 0.0, "parting_Al1–F5_Å": 3.09, "bonded": "Al to 4 Al and 1 Ta; Cl to 1 Al (×3); F to 1 Al"}, "after": {"eV_against_the_top_on_the_structures_mesh": -0.13, "parting_Al1–F5_Å": 3.49, "bonded": "Al to 4 Al and 1 Ta; Cl to 1 Al (×3); F to 2 Al"}}, "at_the_top": {"bonds_to_the_slab_Å": {"Al1–Ta(s)": [2.7], "Al1–Al(s)": [2.83, 2.9, 2.93, 3.07], "Cl2–Al(s)": [2.52], "Cl3–Al(s)": [2.4], "Cl4–Al(s)": [2.54], "F5–Al(s)": [1.75]}, "own_bonds_Å": {"Al1–Cl2": 2.27, "Al1–Cl3": 2.34, "Al1–Cl4": 2.27}, "bader_charge_e": -1.97, "bader_charges_e": {"Al1": 1.5, "Cl2": -0.84, "Cl3": -0.86, "Cl4": -0.84, "F5": -0.93}, "work_function_eV": {"clean": 4.01, "with_it": 4.57}, "d_band_centre_of_the_bonded_atoms_when_clean_eV": 0.47, "largest_move_of_a_slab_atom_Å": 0.1, "wavenumbers_cm-1": "96i 61 75 77 116 124 137 145 167 172 211 310 356 395 482", "structure_Å": "Al1 0.00 0.00 1.47; Cl2 0.80 -1.84 2.53; Cl3 1.54 1.51 2.37; Cl4 -1.70 1.13 2.45; F5 -2.34 -2.01 1.62; Ta(s) -0.13 -0.11 -1.22; Al(s) 1.25 -2.27 0.09; Al(s) -1.55 2.02 0.08; Al(s) -1.55 -2.26 0.08; Al(s) 1.29 2.08 0.05"}}, "run_times": ["a search for a fragment's poses with the learned potential PET-MAD (89 atoms): 430 s on 16 vCPUs (AMD EPYC).", "a search for a step's saddles with the learned potential PET-MAD (89 atoms): 541 s on 16 vCPUs (AMD EPYC).", "rev-vdW-DF2 search for a saddle and its ends in our DFT code, with the learned potential PET-MAD choosing the steps (89 atoms): 395 s on 16 vCPUs (AMD EPYC).", "rev-vdW-DF2 relaxation of a slab in our DFT code (84 atoms): 35 s on 16 vCPUs (AMD EPYC).", "rev-vdW-DF2 single point on a slab in our DFT code, with a search for lower electronic states, 3 runs (84 to 89 atoms): 18 to 243 s each on 16 vCPUs (AMD EPYC).", "r²SCAN+rVV10 single point on a slab in our DFT code, with a search for lower electronic states, 2 runs (84 to 89 atoms): 126 to 453 s each on 16 vCPUs (AMD EPYC, Intel Xeon).", "optB88-vdW single point on a slab in our DFT code, with a search for lower electronic states, 2 runs (84 to 89 atoms): 29 to 44 s each on 16 vCPUs (AMD EPYC).", "RPBE single point on a slab in our DFT code, with a search for lower electronic states, 2 runs (84 to 89 atoms): 28 to 53 s each on 16 vCPUs (AMD EPYC, Intel Xeon).", "searches for saddles and their ends with a learned potential, and not DFT (89 atoms): 6 s on one shared H100.", "rev-vdW-DF2 force constants of an adsorbate by finite differences in our DFT code (89 atoms): 387 s on 16 vCPUs (AMD EPYC)."]}